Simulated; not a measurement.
{"formula": "Sr3Ni4Sn4", "space_group": "Immm", "property": "electric field gradients and quadrupole couplings", "method": {"name": "r²SCAN", "program": "our DFT code", "known_error": "In our tests on 74 crystals, 83 quadrupole couplings of various elements lay typically 10% from the measured ones, and within 25% four times in five, though small ones can be far off."}, "notes": ["The gradients are for atoms at rest. Vzz is the tensor's principal value of largest size. A coupling is the size of eQVzz/h, for the isotope's tabulated quadrupole moment Q (Stone, IAEA, INDC(NDS)-0833, 2021). A site's number counts its element's sites in the structure's order.", "Spin–orbit coupling is left out, which can move the gradients at and beside Sn. In our tests it moved some heavy elements' by next to nothing, and Bi's in Bi₂Se₃ by over half."], "caution": "Some of these results are doubtful; see the notes after them.", "values": {"sites": {"Sr1": {"Vzz_1e21_V_per_m2": -1.46, "asymmetry": 0.66, "isotope": "87Sr", "quadrupole_coupling_size_MHz": 10.8, "highest_NQR_line_MHz": 1.73}, "Sr2": {"Vzz_1e21_V_per_m2": 1.21, "asymmetry": 0.34, "isotope": "87Sr", "quadrupole_coupling_size_MHz": 8.9, "highest_NQR_line_MHz": 1.47}, "Ni1": {"Vzz_1e21_V_per_m2": -0.86, "asymmetry": 0.56, "Vzz_axis": "along a", "isotope": "61Ni", "quadrupole_coupling_size_MHz": 3.37, "highest_NQR_line_MHz": 1.77}, "Ni2": {"Vzz_1e21_V_per_m2": 1.16, "asymmetry": 0.36, "Vzz_axis": "along b", "isotope": "61Ni", "quadrupole_coupling_size_MHz": 4.54, "highest_NQR_line_MHz": 2.32}, "Sn1": {"Vzz_1e21_V_per_m2": -11.5, "asymmetry": 0.36}, "Sn2": {"Vzz_1e21_V_per_m2": 2.47, "asymmetry": 0.46}}}, "structure": {"cell": {"a": 4.443, "b": 4.595, "c": 25.491}, "sites": [["Sr", "2a", 0, 0, 0], ["Sr", "4j", 0.5, 0, 0.1521], ["Ni", "4i", 0, 0, 0.2474], ["Ni", "4j", 0.5, 0, 0.3969], ["Sn", "4i", 0, 0, 0.4435], ["Sn", "4j", 0.5, 0, 0.2967]], "relaxed_in": "r²SCAN", "starting_structure": "a guess, made by putting other elements into a known structure and scaling its cell"}, "ground_state": {"method": "r²SCAN", "program": "our DFT code", "energy_above_hull_meV_per_atom": 92, "magnetic_order": "none"}, "notes_on_the_results": {"notes": ["At Ni1, a coarser mesh of k-points changes the gradient by 21%.", "At Ni2, a coarser mesh of k-points changes the gradient by 12%.", "By Löwdin's projections, Ni1's d orbitals hold 8.96 electrons, and dxy + dx²−y² − (dxz + dyz)/2 − dz² is +0.02, with z along the axis of Vzz; Ni2's d orbitals hold 8.97 electrons, and dxy + dx²−y² − (dxz + dyz)/2 − dz² is −0.17, with z along the axis of Vzz. These counts move charge from anions to cations, so they compare only between sites with like neighbours, and to about 0.03 electron. A positive imbalance makes Vzz more positive, but uneven p orbitals, which aren't counted, often outweigh it.", "The gradient at Ni1 and Ni2 is less sure than the known error says. In our repeats of gradients over 0.3 × 10²¹ V/m² that passed our other checks, our DFT code's and VASP's sizes differed by over a quarter at 17 of 48 sites of Ni and 12 of 44 of Ir, against 4% of all others.", "At Sr1, Sr2, Sn1 and Sn2, a coarser mesh of k-points may change the gradient by up to a quarter, or by 0.04 × 10²¹ V/m² where it is small.", "The remaining notes are on the crystal's structure and ground state.", "Another structure of this formula, one from Alexandria in space group I-43m, lies 42 meV per atom below the crystal."]}, "run_times": {"this_property": ["Our DFT code, r²SCAN single point with electric field gradients, 2 runs (11 atoms): 23 s (432 k-points) and 41 s (768 k-points) on 16 vCPUs (Intel Xeon).", "Our DFT code, r²SCAN single point (11 atoms, 432 k-points): 33 s on 16 vCPUs (Intel Xeon).", "Together these used 26 vCPU-minutes."]}}